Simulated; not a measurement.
{"formula": "BiCu3S3", "space_group": "P2_12_12_1", "property": "point defect", "of": {"defect": "S on Bi's site"}, "method": {"name": "HSE06 supercell at one k-point, with the atoms held where r²SCAN left them after a search in PBEsol, and corrected for its size", "program": "VASP 6.6.1, with our DFT code for the band gap and the permittivities, and pydefect 0.10.1 for the correction"}, "notes": ["Charges from +1 to −3 were calculated, in a supercell of 56 atoms whose images lie 10.2 Å apart. There, at one mean-value k-point, away from Γ, VASP relaxed 22 defect structures with PBEsol, and then, with r²SCAN, the best at each charge that the defect held. A relaxation stops, often at its first step in the second functional, once it is predicted to gain under 4 meV more in the first or 8 meV in the second, and that gain is counted. One that runs out of steps may have up to 50 meV left. The size correction (after Kumagai and Oba) uses a static permittivity of 12.9 to 15.9 by axis.", "Only the nearest neighbours are listed, so longer bonds may be left out.", "The remaining notes are on the crystal's structure and ground state.", "r²SCAN puts Cu's and Ag's filled d levels too high, so such a compound's gap is typically 0.6 to 1.1 eV too narrow, and can close.", "With spin–orbit coupling a gap in r²SCAN is usually too narrow, so it needn't be nearer the real one than the gap without."], "caution": "Some of these results are doubtful; see the notes after them.", "values": {"host_band_gap_eV": 1.71, "stable_charges": [1, -1, -3], "further_charges_may_be_stable": true, "transition_levels": [{"charges": "+1/-1", "above_valence_band_eV": 0.2, "below_conduction_band_eV": 1.51}, {"charges": "-1/-3", "above_valence_band_eV": 1.25, "below_conduction_band_eV": 0.46}]}, "structure": {"cell": {"a": 6.659, "b": 7.73, "c": 10.46}, "sites": [["Bi", "4a", 0.1232, 0.1961, 0.263], ["Cu", "4a", 0.0256, 0.5599, 0.5417], ["Cu", "4a", 0.0645, 0.1734, 0.5962], ["Cu", "4a", 0.1282, 0.3637, 0.9145], ["S", "4a", 0.0932, 0.8088, 0.4271], ["S", "4a", 0.1019, 0.8271, 0.0585], ["S", "4a", 0.118, 0.5514, 0.7491]], "relaxed_in": "r²SCAN", "starting_structure": "a measured one from the Crystallography Open Database"}, "ground_state": {"method": "r²SCAN", "program": "our DFT code", "energy_above_hull_meV_per_atom": 12, "magnetic_order": "none"}, "notes_on_the_results": {"notes": ["VASP then ran HSE06 on five of the defect's structures and on the perfect cell, with the atoms held. Those are the states that were stable in r²SCAN or might become so, and the hybrid hasn't tested any other charge. The valence-band top is the perfect cell's highest level, moved by r²SCAN's step from its k-point to the true top, and the gap of 1.7 eV is HSE06's by our DFT code. These values leave out spin–orbit coupling, which narrows the ground state's gap by 0.38 eV.", "As the Fermi level rises through the gap, the defect's charge goes from +1 to −1, then −3. (+1/−1) lies 0.20 eV above the valence-band top and 1.51 eV below the conduction-band bottom. It takes more than one electron at once, but there the charge 0 lies 0.04 eV higher, so near that a negative U isn't shown. (−1/−3) lies 1.25 eV above the valence-band top and 0.46 eV below the conduction-band bottom. It takes more than one electron at once (negative U), and there the charge −2 lies 0.34 eV higher.", "Counting from the valence-band top, the study from r²SCAN's energies, in the same gap, has (+1/−1) at 0.56 eV; (−1/−2) at 1.09 eV; (−2/−3) at 1.27 eV. Not all of that study's levels are settled.", "At a charge of +1, it has 3 S at 2.11 to 2.67 Å, where Bi had 3 S at 2.60 Å, and lies 0.5 Å off the site. At a charge of −1, it has 2 S at 2.15 Å, where Bi had 3 S at 2.60 Å (of which 1 S is now 3.14 Å away), and lies 1.2 Å off the site, and one S atom has moved 0.9 Å away from the defect's site. At a charge of −3, it has 1 S at 2.21 Å and 2 Cu at 2.31 to 2.54 Å, where Bi had 3 S at 2.60 Å (of which 2 S are now 2.93 to 3.90 Å away), and lies 1.8 Å off the site, and one S atom has moved 0.9 Å away from the defect's site.", "At a charge of −3 at least one starting structure didn't settle, or rearranged the whole cell, and is left out.", "The remaining notes are on the crystal's structure and ground state.", "The ground state's band edges weren't searched for again with spin–orbit coupling, so its gap with that may be too wide."], "on_the_method": {"known_error": "This sort of defect wasn't checked systematically, but donors' levels deeper than 0.1 eV were 0.3 eV from measured ones on average, and anion vacancies' 0.5 eV."}}, "run_times": {"this_property": ["Our DFT code, r²SCAN single point (28 atoms, 24 k-points): 42 s on 4 vCPUs (AMD EPYC).", "Our DFT code, HSE06 single point with band energies (28 atoms, 36 k-points, bands at 4 k-points): 11 min on 32 vCPUs (Intel Xeon).", "Our DFT code, r²SCAN single point with band energies (28 atoms, 54 k-points, bands at 4 k-points): 18 s on 16 vCPUs (Intel Xeon).", "Our DFT code, r²SCAN DFPT Γ-point phonons, permittivity and Born charges with their ground state (28 atoms, 54 k-points, further k-points of its own for the field's response): 6.0 min on 16 vCPUs (AMD EPYC).", "pydefect, finite-size charge corrections, 26 runs: 2 to 4 s each on 4 vCPUs (AMD EPYC), summing to 62 s.", "Its runs, timed or not, include those on the perfect crystal, and the semilocal search for the defect's structures."]}}